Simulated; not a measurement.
{"title": "First ligand exchange, on hydroxylated monoclinic ZrO₂(-111), with 4.5 bridging OH per nm²: Zr(NEt₂)₄ binds at O–H and loses NEt₂ as HNEt₂", "sort": "first ligand exchange", "process": "Steps of this sort occur in a precursor's half-cycle of atomic layer deposition. These molecules and this surface are one of many combinations that were calculated for comparison, and need not be a working process.", "equation": "O–H* + Zr(NEt₂)₄ → O–Zr(NEt₂)₃* + HNEt₂", "notation": "A star marks what is bound to the surface. NEt₂ is diethylamido.", "surface": "hydroxylated monoclinic ZrO₂(-111), with 4.5 bridging OH per nm²", "molecules": ["Zr(NEt₂)₄, tetrakis(diethylamido)zirconium", "HNEt₂, diethylamine"], "series": [{"series": "on several surfaces: Zr(NEt₂)₄ binds at X–H and loses NEt₂ as HNEt₂", "what_changes": "the surface", "here": "hydroxylated monoclinic ZrO₂(-111), with 4.5 bridging OH per nm²"}, {"series": "on hydroxylated monoclinic ZrO₂(-111), with 4.5 bridging OH per nm²: ZrL₄ binds at O–H and loses L as HL", "what_changes": "the ligand L", "here": "NEt₂"}, {"series": "on hydroxylated monoclinic ZrO₂(-111), with 4.5 bridging OH per nm²: Zr(NEt₂)₄ loses one NEt₂ after another, the first as it arrives from the gas", "what_changes": "the number of ligands already lost", "here": 0}], "method": {"slab": "The slab was cut from the bulk crystal, with 3 trilayers, of which the lowest is held. Water was split on it, at places that were sought with the learned potential PET-MAD and ranked in r²SCAN+rVV10. Its back has the same ending, which is held too. The cell has r²SCAN+rVV10's own lattice constants. Every OH bridges two Zr, whereas half of those on the like face of HfO₂ are terminal, so the two differ in their sites as well as their cation. For this record DFT relaxed all but the 45 held atoms of the slab's 126 (Zr₃₆H₁₂O₇₈), in a periodic cell of 11.97 by 12.18 Å at 114° (1.33 nm²) that is 30 Å high. Any DFT that went into making the slab beforehand, as for its lattice constants, was done in our DFT code, another plane-wave PAW code.", "dft": "Plane-wave PAW DFT in VASP 6.6.1, with a cutoff of 500 eV, the Γ point alone, Gaussian smearing of 0.01 eV and a dipole correction. Each gas is one molecule in a box, at the same cutoff. The PAW datasets are VASP's C_GW_new, H_GW, N_GW_new, O_GW_new and Zr_sv_GW, whose projectors are applied in real space on slabs. Structures were converged on r²SCAN+rVV10's own forces, to 0.03 eV/Å unless a doubt says otherwise, by our optimiser, in which a learned potential only chooses the next point. Each energy is then a single point from a fresh start, with its total moment held at a whole number. Where a closed shell on a slab had orbitals that polarise easily, or a narrow gap, a start with opposed moments was tried too, and a triplet if that won, if the gap was narrow or, in r²SCAN+rVV10, if one atom had filled and empty levels close together. A molecule with a small gap was tried at other total moments. Other methods began from r²SCAN+rVV10's moments, and on a slab kept an open shell's total. The lowest state is given, and that search can miss a lower one. The values in HSE06-D3(BJ), rev-vdW-DF2 and RPBE are such single points on r²SCAN+rVV10's structures, and not those methods' own minima or saddles. RPBE has no dispersion term, so can put a state that dispersion binds, as it does a large adsorbed molecule, far too high. Short launches in RPBE start each run, seed its spins, and print the charges of r²SCAN+rVV10's orbitals, which they then hold still. Their energies and forces, of which VASP can warn, aren't used.", "search": "Paths were searched with the potential PET-MAD (PET-MAD-S 1.6, learned from r²SCAN without spin), with D3(BJ) added. From 22 choices of reacting atoms it relaxed 288 poses with the bonds half made, tried to climb from 36 of them to saddles, and drove the bonds from 20 other starts, and found 44 paths, repeats included. The choices were of these sorts: at an OH bonded to two Zr, with that group's own hydrogen; at an O atom bonded to three Zr, with the proton of a neighbour, an OH bonded to two Zr; at an OH bonded to two Zr, with that group's own hydrogen, from a start that also touches an O atom bonded to three Zr. A second learned potential made 192 further searches for saddles and relaxed 200 poses of the adsorbed gas. The path that is given began as the second potential's proposal. 10 of the lowest paths were then tried in DFT. The record gives one that runs downhill from the gas if there is one, and otherwise the lowest, preferring those without side reactions. Each saddle has a negative curvature in DFT, and was followed down on both sides. A lower path, or another reaction altogether, may exist. Any barrier between the gas and the path's start wasn't searched for in DFT.", "zero_point_terms": "They are harmonic, from the vibrations of 15 atoms at and around the reacting bonds, with all the others held. Each is for r²SCAN+rVV10's own states, and needn't suit a method whose value is between others. None is given for a value whose free molecule isn't wholly among those atoms. DFT's are from central differences of 0.03 Å, which soften the turning of an X–H, so that a free H₂'s or HF's reads up to about 200i cm⁻¹. "}, "known_errors": ["This sort of step missed our check against measurements. Against 4 measured apparent activation energies, of silanes with silica's OH and of water with Al–CH₃, with zero-point terms added, r²SCAN+rVV10 was off by 0.27 eV on average (31% of their mean size), and too low in 2. On the same structures the error was 0.26 eV (30%) in HSE06-D3(BJ), 0.28 eV (33%) in rev-vdW-DF2, 0.48 eV (56%) in RPBE. Of 5 differences over 0.3 eV between those cases, r²SCAN+rVV10 had the right sign in 3, and was off by 0.45 eV (55%) on average. One reference was measured in supercritical CO₂, and one is our slope through two measured rates. No barrier of a metal precursor, or on a nitride, was checked. As a rough test of energies, one molecule's ligand exchanges in r²SCAN+rVV10 released this share of a whole cycle's measured heat, which includes the film's condensation: 72% for Al₂O₃. These checks, and any counts of repeated searches, are from calculations in our DFT code, another code. On our DFT code's structures for 81 cases, VASP's barriers and energies differed from that code's by a mean 0.016 eV in r²SCAN+rVV10 (1.4% of their mean size), by 0.009 eV or less in HSE06-D3(BJ) and RPBE (under 1%), and by 0.031 eV in rev-vdW-DF2 (3%). In the 38 quickest of 64 cases that were repeated whole, r²SCAN+rVV10's values differed by a median 0.013 eV (1%). But three of those searches ended with another path or site, and had values up to fourfold, or 1.5 eV, apart.", "In 97 random steps of this kind, searched with one potential, a second search with twice the tries found a path more than 0.1 eV lower, or one with no barrier, in 16, where barriers averaged 0.9 eV. Three slower ones hadn't ended, and neither search can find a mechanism that wasn't among its routes.", "In our DFT code, a finer k-mesh moved barriers and reaction energies by under 0.01 eV on average (under 1%), and by 0.17 eV at most.", "Energies are electronic ones, extrapolated to no smearing, with no zero-point, thermal or entropy terms and no spin–orbit coupling. They hold for this slab and coverage, and the slab's size wasn't varied for this case."], "doubts": ["Some of these results are doubtful; see the notes after them."], "reacting_bonds": {"site_and_mechanism": "at an OH bonded to two Zr, with that group's own hydrogen", "bonds_to_form": ["H126–N145", "Zr127–O118"], "bonds_to_break": ["O118–H126"], "bonds_free_to_break_or_stay": ["Zr127–N145"]}, "outcome": "One saddle was found on the path.", "values": [{"quantity": "barrier", "definition": "The energy of the saddle less that of the path's start.", "eV": {"r²SCAN+rVV10": 0.19, "HSE06-D3(BJ)": 0.2, "rev-vdW-DF2": 0.18, "RPBE": 0.37}, "agreement": "The slab's 3 methods with dispersion span 0.02 eV, or 11% of r²SCAN+rVV10's value.", "zero_point_term_to_add_eV": {"r²SCAN+rVV10": -0.1}}, {"quantity": "saddle's energy from the gas", "definition": "The energy of the saddle less that of the reactants apart. It's negative where the saddle lies below the gas's level.", "eV": {"r²SCAN+rVV10": -1.88, "HSE06-D3(BJ)": -2.19, "rev-vdW-DF2": -1.5, "RPBE": 1.56}, "agreement": "The slab's 3 methods with dispersion agree on the sign, and span 0.69 eV, or 37% of r²SCAN+rVV10's value. RPBE, without dispersion, has the opposite sign to r²SCAN+rVV10."}, {"quantity": "reverse barrier", "definition": "The energy of the saddle less that of the path's end.", "eV": {"r²SCAN+rVV10": 0.92, "HSE06-D3(BJ)": 0.86, "rev-vdW-DF2": 0.83, "RPBE": 0.37}, "agreement": "The slab's 3 methods with dispersion span 0.09 eV, or 10% of r²SCAN+rVV10's value.", "zero_point_term_to_add_eV": {"r²SCAN+rVV10": -0.16}}, {"quantity": "largest rise", "definition": "Each method's own largest rise from one state to a later one, between the reactants and the products, among the states that it calculated. In r²SCAN+rVV10 it's from the path's start to the saddle.", "eV": {"r²SCAN+rVV10": 0.19, "HSE06-D3(BJ)": 0.2, "rev-vdW-DF2": 0.18, "RPBE": 1.56}, "agreement": "The slab's 3 methods with dispersion span 0.02 eV, or 11% of r²SCAN+rVV10's value.", "zero_point_term_to_add_eV": {"r²SCAN+rVV10": -0.1}}, {"quantity": "adsorption energy", "definition": "The energy of the path's start less that of the reactants apart. It's negative where the gas binds. The value includes a change of the surface's own, in which Zr105–O118 parted. Only places near the reacting sites were searched.", "eV": {"r²SCAN+rVV10": -2.07, "HSE06-D3(BJ)": -2.39, "rev-vdW-DF2": -1.68, "RPBE": 1.18}, "agreement": "The slab's 3 methods with dispersion agree on the sign, and span 0.71 eV, or 34% of r²SCAN+rVV10's value. RPBE, without dispersion, has the opposite sign to r²SCAN+rVV10."}, {"quantity": "reaction energy", "definition": "The energy of the products apart less that of the reactants apart. It's negative where the step releases energy. The surface after was relaxed from this path's end, and may not be in its lowest form.", "eV": {"r²SCAN+rVV10": -2.82, "HSE06-D3(BJ)": -3.22, "rev-vdW-DF2": -2.4, "RPBE": -0.23}, "agreement": "The slab's 3 methods with dispersion agree on the sign, and span 0.82 eV, or 29% of r²SCAN+rVV10's value. RPBE, without dispersion, has the same sign as r²SCAN+rVV10."}, {"quantity": "reaction energy to the lowest product found", "definition": "The same equation's energy, to the lowest product of a separate search over sites and conformers, which a learned potential proposed and DFT relaxed. No path to that product was calculated. This case's series take this value. Its route or site, before it relaxed: at an OH bonded to two Zr, with that group's own hydrogen. In it O118 is bonded to Zr127 and Zr98; Zr127 is bonded to O118, N175, N160, O108, N130 and C131.", "eV": {"r²SCAN+rVV10": -2.93, "HSE06-D3(BJ)": -3.32, "rev-vdW-DF2": -2.48, "RPBE": -0.21}, "agreement": "The slab's 3 methods with dispersion agree on the sign, and span 0.84 eV, or 29% of r²SCAN+rVV10's value. RPBE, without dispersion, has the same sign as r²SCAN+rVV10."}, {"quantity": "reaction energy before anything leaves", "definition": "The energy of the path's end less that of the reactants apart.", "eV": {"r²SCAN+rVV10": -2.8, "HSE06-D3(BJ)": -3.05, "rev-vdW-DF2": -2.33, "RPBE": 1.18}, "agreement": "The slab's 3 methods with dispersion agree on the sign, and span 0.72 eV, or 26% of r²SCAN+rVV10's value. RPBE, without dispersion, has the opposite sign to r²SCAN+rVV10."}, {"quantity": "desorption energy of what leaves", "definition": "The energy of the products apart less that of the path's end. It includes the surface's relaxation afterwards, and no barrier to it was searched for.", "eV": {"r²SCAN+rVV10": -0.03, "HSE06-D3(BJ)": -0.17, "rev-vdW-DF2": -0.07, "RPBE": -1.41}, "agreement": "The slab's 3 methods with dispersion agree on the sign, and span 0.14 eV."}], "rate_constants": {"about": "log₁₀ of rates in s⁻¹ over one saddle at one site, by harmonic transition-state theory. Each takes its method's energies, and r²SCAN+rVV10's quantum vibrations of the atoms that the zero-point terms cover, with those under 50 cm⁻¹ raised to that. The spread is that of the methods with dispersion. It isn't the whole error, since tunnelling, other paths, anharmonic motion and the other atoms' entropy are left out. None is given where a barrier is too low for the theory, or from a molecule that the method binds by under 3kT. They haven't been checked against measurements, and aren't rates of growth or etching.", "tables": [{"of": "From the path's start over the saddle. The molecule can desorb instead, so this doesn't rank gases by how readily they react.", "rates": [{"celsius": 100, "log10_per_second": {"r²SCAN+rVV10": 11.3, "HSE06-D3(BJ)": 11.3, "rev-vdW-DF2": 11.5, "RPBE": null}, "spread_in_decades": 0.2}, {"celsius": 200, "log10_per_second": {"r²SCAN+rVV10": 11.6, "HSE06-D3(BJ)": 11.6, "rev-vdW-DF2": 11.7, "RPBE": null}, "spread_in_decades": 0.1}, {"celsius": 300, "log10_per_second": {"r²SCAN+rVV10": 11.8, "HSE06-D3(BJ)": 11.8, "rev-vdW-DF2": 11.9, "RPBE": null}, "spread_in_decades": 0.1}, {"celsius": 400, "log10_per_second": {"r²SCAN+rVV10": 11.9, "HSE06-D3(BJ)": 11.9, "rev-vdW-DF2": 12.0, "RPBE": null}, "spread_in_decades": 0.1}]}]}, "notes": ["HSE06-D3(BJ)'s exact exchange is on VASP's coarser grid (PRECFOCK = Fast). "], "states": {"about": "All of these are r²SCAN+rVV10's, unless a key names another method. An atom's number is its place in the cell, and a bonded neighbour is any atom within about 1.3 times the sum of the covalent radii, which at a saddle can be a mere contact. Energies count from the surface before the step, with any arriving gas far away. An imaginary wavenumber is from DFT's curvature along a direction that the optimiser's model gave, so its size is roughly a lower limit. Stiff vibrations are the harmonic ones above 1300 cm⁻¹, of the atoms around the reacting bonds alone. A slab's gap and edges are those of the whole thin slab at its k-points, surface states and underside included, so they aren't the material's own. Where a molecule has no bound empty level, its LUMO is a state of its box. The dipole is the whole cell's, and is positive where its positive end is on top. Bader's charges are from VASP's smooth valence density, in basins that critic2 found, and in tests lay up to 0.23 e from those of our DFT code (about 6% of Si's, and 10% of H's). ", "in_order": [{"state": "the surface before the step", "is": "a minimum", "lengths_Å": {"O118–H126": 0.97}, "stiff_vibrations_per_cm": [3745], "bonded_neighbours_Å": {"O118": "H126 0.97, Zr98 2.19, Zr105 2.36", "H126": "O118 0.97"}, "bader_charges_e": {"O118": -1.33, "H126": 0.63}, "gap_eV": {"r²SCAN+rVV10": 4.43, "HSE06-D3(BJ)": 5.54}, "band_edges_from_the_vacuum_eV": {"r²SCAN+rVV10": {"highest_filled": -6.53, "lowest_empty": -2.1}, "HSE06-D3(BJ)": {"highest_filled": -7.23, "lowest_empty": -1.69}}, "dipole_e_Å": -0.01}, {"state": "the arriving gas", "is": "a molecule of ZrC₁₆H₄₀N₄", "lengths_Å": {"Zr127–N145": 2.06}, "bonded_neighbours_Å": {"Zr127": "N145 2.06, N130 2.06, N160 2.06, N175 2.08, C159 2.82, C131 2.89", "N145": "C146 1.45, C144 1.46, Zr127 2.06"}, "bader_charges_e": {"Zr127": 2.34, "N145": -1.29}, "homo_lumo_gap_eV": {"r²SCAN+rVV10": 3.8, "HSE06-D3(BJ)": 4.63}}, {"state": "the path's start", "is": "a minimum", "energy_eV": -2.07, "lengths_Å": {"H126–N145": 2.2, "Zr127–O118": 2.24, "O118–H126": 0.97, "Zr127–N145": 2.1}, "bonded_neighbours_Å": {"O118": "H126 0.97, Zr98 2.09, Zr127 2.24", "H126": "O118 0.97", "Zr127": "N160 2.06, N145 2.10, N175 2.12, N130 2.32, O118 2.24, C131 2.76", "N145": "C144 1.46, C146 1.46, Zr127 2.10"}, "bader_charges_e": {"O118": -1.36, "H126": 0.65, "Zr127": 2.41, "N145": -1.28, "sum over the atoms from the gas": 0.04}, "gap_eV": {"r²SCAN+rVV10": 2.36, "HSE06-D3(BJ)": 3.3}, "dipole_e_Å": 0.01, "other_bonds_since_the_reactants": "Zr105–N130 formed, and Zr105–O118 parted"}, {"state": "the saddle", "is": "a saddle", "energy_eV": -1.88, "lengths_Å": {"H126–N145": 1.42, "Zr127–O118": 2.17, "O118–H126": 1.11, "Zr127–N145": 2.28}, "angles_deg": {"O118–H126–N145": 145, "Zr127–N145–H126": 69, "H126–O118–Zr127": 78, "N145–Zr127–O118": 66}, "imaginary_wavenumber_per_cm": 600, "bonded_neighbours_Å": {"O118": "H126 1.11, Zr98 2.04, Zr127 2.17", "H126": "O118 1.11, Zr127 2.21", "Zr127": "N160 2.04, N175 2.12, N130 2.24, N145 2.28, O118 2.17, H126 2.21, C131 2.73", "N145": "C144 1.46, C146 1.47, Zr127 2.28"}, "bader_charges_e": {"O118": -1.33, "H126": 0.57, "Zr127": 2.43, "N145": -1.26}, "gap_eV": {"r²SCAN+rVV10": 2.73, "HSE06-D3(BJ)": 3.69}, "dipole_e_Å": 0.18, "other_bonds_since_the_reactants": "Zr105–N130 formed, and Zr105–O118 parted"}, {"state": "the path's end", "is": "a minimum", "energy_eV": -2.8, "lengths_Å": {"H126–N145": 1.03, "Zr127–O118": 1.97, "O118–H126": 2.52, "Zr127–N145": 2.56}, "bonded_neighbours_Å": {"O118": "Zr127 1.97, Zr98 2.05", "H126": "N145 1.03", "Zr127": "O118 1.97, N160 2.09, N175 2.11, N130 2.25, N145 2.56", "N145": "H126 1.03, C144 1.48, C146 1.49, Zr127 2.56"}, "bader_charges_e": {"O118": -1.28, "H126": 0.42, "Zr127": 2.43, "N145": -1.16}, "gap_eV": {"r²SCAN+rVV10": 3.22, "HSE06-D3(BJ)": 4.2}, "dipole_e_Å": 0.55, "other_bonds_since_the_reactants": "Zr105–N130 formed, and Zr105–O118 parted"}, {"state": "the surface after the step", "is": "a minimum", "lengths_Å": {"Zr127–O118": 1.92}, "bonded_neighbours_Å": {"O118": "Zr127 1.92, Zr98 2.05", "Zr127": "O118 1.92, O108 2.23, N175 2.10, N160 2.18, N130 2.24, C129 2.80"}, "bader_charges_e": {"O118": -1.23, "Zr127": 2.43}, "gap_eV": {"r²SCAN+rVV10": 2.98, "HSE06-D3(BJ)": 3.94}, "band_edges_from_the_vacuum_eV": {"r²SCAN+rVV10": {"highest_filled": -4.73, "lowest_empty": -1.76}, "HSE06-D3(BJ)": {"highest_filled": -5.33, "lowest_empty": -1.38}}, "dipole_e_Å": 0.27, "other_bonds_since_the_reactants": "Zr102–N160, Zr105–N130 and O108–Zr127 formed, and Zr105–O118 parted"}, {"state": "the leaving gas", "is": "a molecule of C₄H₁₁N", "lengths_Å": {"H126–N145": 1.02}, "bonded_neighbours_Å": {"H126": "N145 1.02", "N145": "H126 1.02, C146 1.46, C144 1.46"}, "bader_charges_e": {"H126": 0.38, "N145": -1.14}, "homo_lumo_gap_eV": {"r²SCAN+rVV10": 5.14, "HSE06-D3(BJ)": 5.59}}]}, "structures": {"about": "Positions in Å of the reacting groups and the atoms that hold them, with the vacuum along +z. The slab is periodic in its plane, so two bonded atoms may be printed a cell apart. The minima and saddles are r²SCAN+rVV10's.", "the path's start": "Zr98 -3.56 9.44 14.30; Zr105 -0.58 10.98 14.88; O118 -3.55 9.57 16.38; H126 -4.48 9.61 16.67; Zr127 -2.57 9.76 18.38; C128 1.41 11.79 18.10; C129 0.16 10.90 18.27; N130 -1.01 11.14 17.38; C131 -1.77 12.34 17.80; C132 -1.02 13.68 17.86; H133 1.52 12.17 17.08; H134 1.39 12.67 18.75; H135 2.31 11.23 18.37; H136 0.46 9.86 18.12; H137 -0.15 10.98 19.32; H138 -2.62 12.44 17.13; H139 -2.19 12.19 18.82; H140 -0.49 13.81 18.81; H141 -0.27 13.74 17.07; H142 -1.72 14.51 17.75; C143 -6.14 8.36 19.14; C144 -5.33 9.51 19.75; N145 -4.58 10.27 18.77; C146 -5.39 11.22 18.02; C147 -5.85 12.45 18.81; H148 -6.71 7.82 19.90; H149 -5.48 7.65 18.64; H150 -6.86 8.73 18.40; H151 -6.00 10.16 20.33; H152 -4.62 9.10 20.48; H153 -6.29 10.73 17.60; H154 -4.82 11.59 17.16; H155 -4.99 13.04 19.13; H156 -6.43 12.17 19.70; H157 -6.49 13.08 18.18; C158 0.26 6.78 18.40; C159 -0.95 7.36 17.66; N160 -2.06 7.77 18.50; C161 -2.58 6.75 19.40; C162 -3.09 5.49 18.69; H163 0.67 7.50 19.10; H164 -0.01 5.88 18.96; H165 1.04 6.50 17.69; H166 -1.30 6.59 16.94; H167 -0.62 8.22 17.07; H168 -3.41 7.20 19.97; H169 -1.83 6.46 20.14; H170 -2.29 4.98 18.15; H171 -3.49 4.79 19.42; H172 -3.88 5.74 17.97; C173 -1.62 8.71 22.44; C174 -1.13 9.39 21.16; N175 -2.15 10.12 20.43; C176 -2.79 11.16 21.24; C177 -1.83 12.23 21.76; H178 -1.88 9.43 23.22; H179 -0.84 8.06 22.85; H180 -2.50 8.10 22.24; H181 -0.27 10.04 21.42; H182 -0.73 8.62 20.50; H183 -3.31 10.72 22.10; H184 -3.56 11.63 20.63; H185 -2.39 13.02 22.27; H186 -1.27 12.69 20.94; H187 -1.11 11.83 22.47", "the saddle": "Zr98 -3.60 9.42 14.35; Zr105 -0.58 10.97 14.85; O118 -3.69 9.18 16.38; H126 -4.49 9.36 17.14; Zr127 -2.54 9.57 18.18; C128 1.26 11.87 18.11; C129 0.06 10.94 18.30; N130 -1.10 11.09 17.38; C131 -1.98 12.22 17.78; C132 -1.33 13.58 18.00; H133 1.35 12.22 17.07; H134 1.19 12.77 18.73; H135 2.19 11.37 18.40; H136 0.41 9.90 18.19; H137 -0.29 11.03 19.34; H138 -2.77 12.32 17.03; H139 -2.49 11.98 18.75; H140 -0.80 13.63 18.95; H141 -0.62 13.81 17.21; H142 -2.10 14.36 18.01; C143 -6.50 8.18 18.73; C144 -5.56 9.20 19.37; N145 -4.79 9.96 18.39; C146 -5.54 11.08 17.82; C147 -5.75 12.30 18.71; H148 -7.12 7.68 19.48; H149 -5.93 7.40 18.20; H150 -7.17 8.65 18.01; H151 -6.14 9.88 20.01; H152 -4.87 8.68 20.05; H153 -6.53 10.73 17.49; H154 -5.02 11.42 16.91; H155 -4.81 12.80 18.93; H156 -6.23 12.04 19.66; H157 -6.40 13.01 18.19; C158 0.53 6.72 18.51; C159 -0.61 7.23 17.63; N160 -1.79 7.68 18.35; C161 -2.41 6.69 19.22; C162 -2.87 5.43 18.51; H163 0.88 7.50 19.19; H164 0.22 5.86 19.11; H165 1.37 6.40 17.88; H166 -0.89 6.41 16.94; H167 -0.24 8.06 17.01; H168 -3.27 7.17 19.70; H169 -1.73 6.42 20.05; H170 -2.03 4.87 18.07; H171 -3.38 4.76 19.21; H172 -3.56 5.68 17.70; C173 -1.90 8.56 22.30; C174 -1.38 9.32 21.08; N175 -2.41 9.95 20.25; C176 -3.25 10.85 21.03; C177 -2.50 12.00 21.70; H178 -2.31 9.22 23.06; H179 -1.08 8.00 22.76; H180 -2.68 7.85 22.01; H181 -0.64 10.07 21.43; H182 -0.81 8.63 20.44; H183 -3.81 10.30 21.81; H184 -4.00 11.26 20.36; H185 -3.21 12.69 22.17; H186 -1.91 12.57 20.97; H187 -1.82 11.66 22.48", "the path's end": "Zr98 -3.55 9.53 14.33; Zr105 -0.60 10.99 14.88; O118 -3.21 10.56 16.08; H126 -5.07 9.23 17.14; Zr127 -2.54 9.96 17.84; C128 1.59 11.69 18.29; C129 0.30 10.86 18.31; N130 -0.78 11.29 17.41; C131 -1.33 12.60 17.83; C132 -0.50 13.87 17.53; H133 1.89 11.99 17.28; H134 1.50 12.61 18.86; H135 2.41 11.12 18.73; H136 0.55 9.83 18.05; H137 -0.06 10.85 19.35; H138 -2.31 12.72 17.35; H139 -1.50 12.56 18.92; H140 0.02 14.24 18.42; H141 0.29 13.65 16.80; H142 -1.13 14.69 17.17; C143 -6.79 8.18 18.56; C144 -5.81 9.24 19.04; N145 -5.09 9.90 17.92; C146 -5.90 11.00 17.32; C147 -6.13 12.23 18.17; H148 -7.36 7.77 19.40; H149 -6.27 7.35 18.07; H150 -7.51 8.59 17.85; H151 -6.32 10.01 19.62; H152 -5.06 8.81 19.71; H153 -6.89 10.59 17.03; H154 -5.35 11.32 16.43; H155 -5.22 12.82 18.27; H156 -6.51 12.00 19.17; H157 -6.87 12.86 17.66; C158 0.30 6.95 18.51; C159 -0.73 7.38 17.47; N160 -1.95 7.96 18.01; C161 -2.63 7.10 18.97; C162 -3.02 5.72 18.45; H163 0.56 7.78 19.18; H164 -0.06 6.13 19.13; H165 1.21 6.61 18.02; H166 -0.96 6.48 16.87; H167 -0.25 8.13 16.81; H168 -3.53 7.62 19.32; H169 -2.01 6.97 19.88; H170 -2.15 5.13 18.16; H171 -3.55 5.17 19.24; H172 -3.68 5.80 17.59; C173 -2.90 9.10 21.93; C174 -2.01 9.76 20.88; N175 -2.72 10.53 19.86; C176 -3.52 11.62 20.41; C177 -2.80 12.52 21.42; H178 -3.46 9.83 22.50; H179 -2.29 8.52 22.63; H180 -3.61 8.41 21.46; H181 -1.27 10.40 21.40; H182 -1.41 8.99 20.37; H183 -4.44 11.24 20.89; H184 -3.85 12.24 19.58; H185 -3.43 13.37 21.67; H186 -1.86 12.91 21.01; H187 -2.56 12.00 22.35"}, "notes_on_the_results": {"doubts": ["What leaves is still bonded at the path's end (Zr127–N145), yet its leaving costs little or nothing. The surface's rearrangement afterwards probably hides that cost, so the desorption energy and the largest rise may be far too low.", "One of the potential's lowest adsorbed complexes reacted as DFT relaxed it, by this step or another, so there may be a way with no barrier, or a deeper well before the saddle."]}, "run_times": ["search for the step's paths with the learned potential PET-MAD and D3(BJ) (187 atoms): 15,670 s on 16 vCPUs (AMD EPYC).", "first guesses at the step's saddles with the learned potential PET-MAD and D3(BJ) (187 atoms): 1,288 s on 16 vCPUs (AMD EPYC).", "searches for saddles and their ends with a learned potential, and not DFT, 3 runs (187 atoms): 53 to 398 s each on one shared H100.", "turning groups about their bonds, with no energies: 15 s on 4 vCPUs (AMD EPYC).", "relaxations with a learned potential, and not DFT, 2 runs (171 to 187 atoms): 58 to 98 s each on one shared H100.", "checks of the proposed structures with the learned potential PET-MAD and D3(BJ), 2 runs (187 atoms): 126 to 944 s each on 8 vCPUs (AMD EPYC).", "r²SCAN+rVV10 relaxation in VASP, with the learned potential PET-MAD choosing the steps, 10 runs (126 to 187 atoms): 531 to 3,300 s each on 32 vCPUs (AMD EPYC, Intel Xeon).", "r²SCAN+rVV10 single point in VASP, after a rough start in RPBE, 13 runs (126 to 187 atoms): 274 to 813 s each on 32 vCPUs (AMD EPYC, Intel Xeon).", "r²SCAN+rVV10 relaxation of a molecule in VASP, with the learned potential PET-MAD choosing the steps, 3 runs (16 to 61 atoms): 303 to 2,414 s each on 8 vCPUs (AMD EPYC, Intel Xeon).", "r²SCAN+rVV10 single point of a molecule in VASP, after a rough start in RPBE, 3 runs (16 to 61 atoms): 188 to 2,531 s each on 8 vCPUs (AMD EPYC, Intel Xeon).", "r²SCAN+rVV10 search for saddles and their ends in VASP, with the learned potential PET-MAD choosing the steps (187 atoms): 27,533 s on 32 vCPUs (Intel Xeon).", "search for the lowest product with the learned potential PET-MAD and D3(BJ) (187 atoms): 1,355 s on 16 vCPUs (AMD EPYC).", "rev-vdW-DF2 single point in VASP, after a rough start in RPBE, 6 runs (126 to 187 atoms): 282 to 493 s each on 16 vCPUs (AMD EPYC, Intel Xeon).", "RPBE single point in VASP, after a rough start in RPBE, 6 runs (126 to 187 atoms): 354 to 579 s each on 16 vCPUs (AMD EPYC, Intel Xeon).", "HSE06-D3(BJ) single point in VASP, after a rough start in RPBE, 6 runs (126 to 187 atoms): 1,284 to 2,078 s each on 32 vCPUs (AMD EPYC, Intel Xeon).", "rev-vdW-DF2 single point of a molecule in VASP, after a rough start in RPBE, 2 runs (16 to 61 atoms): 91 to 6,650 s each on 8 vCPUs (AMD EPYC).", "RPBE single point of a molecule in VASP, after a rough start in RPBE, 2 runs (16 to 61 atoms): 71 to 2,048 s each on 8 vCPUs (AMD EPYC).", "HSE06-D3(BJ) single point of a molecule in VASP, after a rough start in RPBE, 2 runs (16 to 61 atoms): 71 to 432 s each on 8 vCPUs (AMD EPYC).", "r²SCAN+rVV10 force constants by finite differences in VASP, 5 runs (126 to 187 atoms): 3,626 to 22,407 s each on 32 vCPUs (AMD EPYC, Intel Xeon).", "r²SCAN+rVV10 force constants by finite differences in VASP, 2 runs (16 to 61 atoms): 3,412 to 15,276 s each on 8 vCPUs (AMD EPYC)."]}